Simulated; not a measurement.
{"formula": "YFeSi3", "space_group": "Cmmm", "property": "magnetocrystalline anisotropy and orbital moments", "method": {"name": "r²SCAN with spin–orbit coupling, in the projected form, by second variation, summed by tetrahedra", "program": "dft", "known_error": "On 20 ferromagnetic metals in our tests, given their measured structures and orders, it had the measured easy direction for 16 and the anisotropy constant within a factor of two for 10, but another order can reverse its sign. r²SCAN has no unique form for spins that can tilt. On 60 random magnets with small cells, in the DFT code but with smearing, older PAW data and coarser k-meshes, the spin–orbit part in its multicollinear form, which we trust less, differed from the projected form's by a median of 21%, and had the other sign for 6. In the projected form, second variation came within 10% of self-consistent runs for 56 of the 58 of those that had both."}, "notes": ["The anisotropy is for 0 K, and includes the dipolar energy. We haven't tested the orbital moments against measurements.", "The remaining notes are on the crystal's structure and ground state.", "r²SCAN puts the magnetic metals Cr, Fe and Co too low in energy beside many of their compounds, so one that has been made can seem unstable, most of all where that element is among its competing phases.", "r²SCAN can give a metal moments that are too large, or that the real one lacks, and can choose the wrong order."], "caution": "The crystal's structure or ground state is in some doubt; see the notes after the results.", "values": {"anisotropy_constant_MJ_per_m3": 0.032, "anisotropy_energy_meV_per_magnetic_atom": 0.017, "easy_axis": "a", "hard_axis": "b", "direction_is_clear_of_the_k_point_error": true, "orbital_moments_μB": {"spins along a": {"Fe": 0.056}, "spins along c": {"Fe": 0.048}}}, "structure": {"cell": {"a": 3.979, "b": 21.011, "c": 4.012}, "sites": [["Y", "4i", 0, 0.1695, 0], ["Fe", "4j", 0, 0.3926, 0.5], ["Si", "4i", 0, 0.4429, 0], ["Si", "4j", 0, 0.0573, 0.5], ["Si", "4j", 0, 0.2846, 0.5]], "relaxed_in": "r²SCAN", "starting_structure": "a calculated one from the Open Quantum Materials Database"}, "ground_state": {"method": "r²SCAN", "program": "dft", "energy_above_hull_meV_per_atom": 80, "magnetic_order": "antiferromagnetic"}, "notes_on_the_results": {"notes": ["In the calculated order, spins are parallel out to 3.98 Å, and opposed in all of the Fe–Fe pairs at 4.01 Å and in all at 4.51 Å. The real crystal's pattern can be another.", "Spin–orbit coupling is added to the collinear state by second variation. In r²SCAN the spin moments within atomic spheres are Fe ±1.35 μB.", "The easiest direction is a. Spins along c cost 0.0166 meV per magnetic atom more, and along b, the hardest, 0.0176. The barrier between the first two is K = 0.0317 MJ/m³, to within about 0.0025 from the k-points and how they are summed.", "In meV per magnetic atom, the energy along c less that along a is made of +0.0066 from spin–orbit coupling in second variation with smearing, +0.0026 from removing the smearing and +0.0074 from the dipolar fields between the atoms (without a sample's shape). Half the change in each element's spin–orbit energy is Y −0.0057, Fe +0.0046, Si +0.0072. That splits what two elements cause together equally between them, and would add up to the first part if second order were exact.", "Orbital moments are means over a site's atoms, projected on orthogonalised (Löwdin) atomic orbitals, in second variation, and positive where parallel to the atom's spin.", "The dipolar part is summed over the spin density of the run without spin–orbit coupling. It leaves out each atom's field on itself, taking an atom to be all the points that lie nearest to it. With touching spheres as the atoms, it would be +0.0081 meV per magnetic atom, in place of +0.0074.", "In its projected form, r²SCAN sees the spin density only along the direction that is being tested, so a tilt of the spins away from that direction has no exchange field.", "The finest k-mesh has 960 points. The directions' energies are summed on it by tetrahedra, which have no smearing but converge more slowly with the k-mesh. The density, the spin and orbital moments and the elements' shares have a Gaussian smearing of 0.1 eV. The PAW data and the cutoff, of 561 eV, are the defaults of the DFT code.", "The remaining notes are on the crystal's structure and ground state.", "Another structure of this formula, one from Alexandria in space group I4mm, lies 28 meV per atom below the crystal.", "Against the structure on which the magnetic orders were first compared, the lowest one's relaxation strains the crystal by up to 1.1%."]}, "run_times": {"this_property": ["r²SCAN single point (20 atoms, 120 k-points, spin-polarised): 43 s on 8 vCPUs (Intel Xeon).", "NumPy and SciPy, dipolar sum over the spin density: 15 s on 8 vCPUs (Intel Xeon).", "r²SCAN single point with force-theorem magnetic anisotropy, continued from the converged state, 2 runs (20 atoms, 120 k-points, spin-polarised): 85 s and 5.2 min (960-point k-mesh for the non-self-consistent bands) on 8 vCPUs (Intel Xeon).", "Together these used 61 vCPU-minutes."]}}